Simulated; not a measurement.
{"formula": "Tl2Ge2O7", "space_group": "Fd-3m", "property": "band gap", "method": {"name": "HSE06, without phonons or spin–orbit coupling, but for the values that name the coupling", "program": "dft", "known_error": "In our tests on 31 oxides and halides of Zn, Cd, Ga, In, Ge, Sn or Sb, HSE06's gap was nearly always narrower than the measured one, by 0.55 eV on average."}, "notes": ["The change that spin–orbit coupling makes to the gap is from HSE06 made self-consistent with it."], "caution": "The crystal's structure or ground state is in some doubt; see the notes after the results.", "structure": {"origin_choice": 2, "cell": {"a": 9.916}, "sites": [["Tl", "16c", 0, 0, 0], ["Ge", "16d", 0.5, 0.5, 0.5], ["O", "8a", 0.125, 0.125, 0.125], ["O", "48f", 0.4258, 0.125, 0.125]], "relaxed_in": "r²SCAN", "starting_structure": "a calculated one from the Materials Project"}, "values": {"band_gap_eV": 1.33, "gap_type": "indirect", "valence_top_at": "X", "conduction_bottom_at": "Γ", "least_direct_gap_eV": 1.41, "least_direct_gap_at": "Γ", "band_gap_with_spin_orbit_eV": 1.34, "least_direct_gap_with_spin_orbit_eV": 1.39}, "ground_state": {"method": "r²SCAN", "program": "dft", "energy_above_hull_meV_per_atom": 0, "band_gap_eV": 0.36, "band_gap_with_spin_orbit_eV": 0.38, "magnetic_order": "none"}, "notes_on_the_results": {"notes": ["The coupling changes the ground state's gap by at most a third, and on average narrows its direct gaps by under a third of the least one, so the bands are taken not to be inverted by it.", "The remaining notes are on the crystal's structure and ground state.", "Learned potentials relaxed some other structures of this formula and put them higher, and DFT didn't calculate them, so one may still be lower."]}, "run_times": {"this_property": ["HSE06 single point with band energies (22 atoms, 4×4×4 k-mesh, bands at 1 k-point): 13 s on 16 vCPUs (Intel Xeon 6975P-C).", "HSE06+SOC single point (22 atoms, 4×4×4 k-mesh): 2.4 min on 32 vCPUs (Intel Xeon).", "Together these used 79 vCPU-minutes."]}}